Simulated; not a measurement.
{"formula": "YbCd4O(BO3)3", "space_group": "Cm", "property": "effective masses", "method": {"name": "r²SCAN without spin–orbit coupling or phonons, as the bare bands' conductivity masses, averaged over each edge's carriers at 300 K", "program": "The DFT code and BoltzTraP2 26.3.1"}, "notes": ["A carrier's mass is the harmonic mean over directions.", "The distance to the next band is the least at one k-point, among the states within 0.1 eV of the edge.", "A density-of-states mass is that of one band with both spins which would hold as many carriers.", "Spin–orbit coupling on its heavy atoms can change the masses markedly.", "The moments are held in their order, which a real crystal may have lost at 300 K. Another order, even of nearly the same energy, can halve or double a heavy mass.", "Values are capped at 50 mₑ. A heavier mass is only rough, and the interpolation's noise can make it far too light.", "Coordinates of k are in the reciprocal axes of the conventional cell.", "The remaining notes are on the crystal's structure and ground state.", "r²SCAN binds trivalent Yb too weakly, by about 0.6 eV for each Yb atom beyond its usual error, and divalent YbCl₂ by 0.4, in our tests against measurement. It also puts Yb's filled 4f levels too high, which narrows the gap of a compound of divalent Yb or closes it.", "Beside the open 4f shell of trivalent Ce, Eu or Yb, the gap in r²SCAN usually opens at the 4f levels, and was 4 to 8 times too narrow in our tests on five oxides.", "r²SCAN can choose the wrong magnetic order, or give one to a crystal that really has none."], "caution": "Some of these results are doubtful; see the notes after them.", "structure": {"cell": {"a": 7.906, "b": 15.739, "c": 3.457, "beta": 99.87}, "sites": [["Yb", "2a", 0.0018, 0, -0.0031], ["Cd", "4b", 0.14, 0.3886, 0.3328], ["Cd", "4b", 0.2597, 0.1842, 0.6303], ["B", "2a", 0.3664, 0, 0.7036], ["B", "4b", 0.4497, 0.3046, 0.083], ["O", "2a", 0.1915, 0, 0.5821], ["O", "2a", 0.8273, 0, 0.4238], ["O", "4b", 0.0851, 0.14, 0.0646], ["O", "4b", 0.2875, 0.3236, 0.8879], ["O", "4b", 0.4531, 0.0761, 0.7637], ["O", "4b", 0.4759, 0.2328, 0.3088]], "relaxed_in": "r²SCAN", "starting_structure": "a measured one from the Crystallography Open Database"}, "values": {"electron_mass_mₑ": 44, "electron_masses_by_direction_mₑ": {"along c": 18, "normal to the bc plane": "over 50", "along b": "over 50"}, "electron_density_of_states_mass_mₑ": 14, "effective_density_of_conduction_states_at_300_K_per_cm3": 1.3e+21, "conduction_bottom_at": "near k = (0.67, 0, −0.47)", "distance_to_the_next_conduction_band_of_its_spin_eV": 1.73, "distance_to_the_conduction_bottom_of_the_other_spin_eV": 1.81, "hole_mass_mₑ": 5.6, "hole_masses_by_direction_mₑ": {"normal to the ab plane": 3.1, "along b": 7.2, "along a": 13}, "hole_density_of_states_mass_mₑ": 7.9, "effective_density_of_valence_states_at_300_K_per_cm3": 5.6e+20, "valence_top_at": "zone-boundary point k = (0.5, 0.5, 0)", "distance_to_the_next_valence_band_of_its_spin_eV": 0.0, "distance_to_the_valence_top_of_the_other_spin_eV": 0.01}, "ground_state": {"method": "r²SCAN", "program": "dft", "energy_above_hull_meV_per_atom": 5, "magnetic_order": "ferromagnetic", "kind_of_order_is_decided_in_this_method": false}, "notes_on_the_results": {"notes": ["Electrons, whose edge lies at a point near k = (0.67, 0, −0.47): 18.5 mₑ along c, 71 normal to the bc plane and 1800 along b, with a harmonic mean of 43.8. Their density-of-states mass, that of one band with both spins which would hold as many carriers as all their valleys do, is 13.7 mₑ. At the edge's own wavevector, the next band of its spin lies 5.02 eV higher. Among the states within 0.1 eV of the edge, that vertical distance falls to about 1.73 eV. The other spin's edge lies about 1.81 eV higher.", "HSE06 puts the conduction bottom at Γ, so the electrons' masses may differ from these.", "HSE06 puts the valence top at zone-boundary point k = (0, 1, 0), so the holes' masses may differ from these.", "The gap of these bands, 0.84 eV, is well under HSE06's, 3.74, so their edges may be other states than the real ones, or have other shapes.", "The remaining notes are on the crystal's structure and ground state.", "The magnetic order is undecided, since the lowest states are too close to rank with confidence."], "on_the_method": {"known_error": "We have no test on magnets or on bands as narrow as its electrons' and holes', whose masses depend strongly on the functional, and whose real carriers often hop as small polarons."}}, "run_times": {"this_property": ["r²SCAN single point with band energies, 6 runs (18 atoms, 192 k-points, spin-polarised): from 2.0 min (bands at 1 k-point) to 4.0 min (bands at 320 k-points) on 16 vCPUs (AMD EPYC), summing to 18 min.", "BoltzTraP2, band interpolation and Boltzmann transport (18 atoms, 10 bands, 534 irreducible k-points): 7 s on 4 vCPUs (Intel Xeon).", "Together these used 4.9 vCPU-hours."]}}